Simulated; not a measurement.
{"formula": "Rh4Ge3As", "space_group": "Pm", "property": "Bader charges", "method": {"name": "r²SCAN, with Bader's analysis of the density", "program": "our DFT code", "known_error": "In our tests on over 100 crystals, our DFT code's and VASP's mean charges of an element differed by 0.01 e in the median, and by about 0.3 e at most, in perchlorates, where our DFT code's match a calculation with all the electrons."}, "notes": ["Sites are numbered by element in the order of the structure's list, and are given only where an element's atoms differ by 0.05 e or more.", "A Bader charge is not an oxidation state: in a salt it's usually smaller, and in an alloy it also counts how the atoms share the space.", "Our own script averages the atoms' charges, and gives any maximum of the density on a bond between two like atoms of a non-metal or metalloid to those atoms.", "Electrons between the atoms, as in an electride, count as an atom's unless the density has a maximum there."], "structure": {"cell": {"a": 5.601, "b": 3.443, "c": 6.315, "beta": 89.95}, "sites": [["Rh", "1a", 0, 0, 0], ["Rh", "1a", 0.496, 0, 0.9062], ["Rh", "1b", 0.0004, 0.5, 0.4087], ["Rh", "1b", 0.4976, 0.5, 0.5043], ["Ge", "1a", 0.3103, 0, 0.2759], ["Ge", "1a", 0.8004, 0, 0.6275], ["Ge", "1b", 0.6871, 0.5, 0.1336], ["As", "1b", 0.186, 0.5, 0.7772]], "relaxed_in": "r²SCAN", "starting_structure": "a calculated one from the Open Quantum Materials Database"}, "values": {"mean_charges_e": {"Rh": -0.34, "Ge": 0.43, "As": 0.09}, "charges_of_unlike_sites_e": {"Rh1": -0.28, "Rh2": -0.34, "Rh3": -0.36, "Rh4": -0.38, "Ge1": 0.42, "Ge2": 0.46, "Ge3": 0.39}, "mean_basin_volumes_Å3": {"Rh": 16.3, "Ge": 13.8, "As": 15.3}}, "ground_state": {"method": "r²SCAN", "program": "our DFT code", "energy_above_hull_meV_per_atom": 0, "magnetic_order": "none"}, "run_times": {"this_property": ["Our DFT code, r²SCAN single point with Bader charges (8 atoms, 672 k-points): 21 s on 16 vCPUs (AMD EPYC)."]}}